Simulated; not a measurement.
{"formula": "CeHf3O8", "space_group": "P-1", "property": "pair of antisites", "of": {"defect": "Ce and Hf on each other's sites", "charge": 0}, "method": {"name": "r²SCAN supercell, relaxed in a fixed cell", "program": "dft", "known_error": "It wasn't checked against measurement; in seven tests a larger cell changed it by up to 0.34 eV, and may change it by more where the two atoms aren't neighbours or leave their sites."}, "notes": ["Two nearby atoms of unlike elements, from among Ce and Hf, were exchanged in a supercell of 96 atoms that repeats every 10.9 Å, and all atoms were relaxed in the fixed cell.", "Only the neutral defect was calculated, though in a crystal with a gap a charged one may cost less.", "An element's sites are numbered in the order in which the structure lists them.", "The values leave out spin–orbit coupling.", "The remaining notes are on the crystal's structure and ground state.", "The gap in r²SCAN is typically 20 to 30% too narrow, by our tests."], "structure": {"cell": {"a": 5.239, "b": 5.429, "c": 10.404, "alpha": 89.47, "beta": 88.98, "gamma": 82.34}, "sites": [["Ce", "2i", 0.2369, 0.2131, 0.2633], ["Hf", "2i", 0.2225, 0.7101, 0.4822], ["Hf", "2i", 0.2289, 0.2222, 0.7698], ["Hf", "2i", 0.2333, 0.7095, 0.9865], ["O", "2i", 0.0119, 0.4838, 0.1216], ["O", "2i", 0.0455, 0.9601, 0.1212], ["O", "2i", 0.0505, 0.465, 0.6238], ["O", "2i", 0.065, 0.9808, 0.6203], ["O", "2i", 0.4281, 0.9067, 0.8629], ["O", "2i", 0.4434, 0.8539, 0.3464], ["O", "2i", 0.4483, 0.3687, 0.4094], ["O", "2i", 0.4683, 0.3985, 0.8906]], "relaxed_in": "r²SCAN", "starting_structure": "an ordered model of a disordered alloy, made by putting other elements into a structure from the Materials Project or the Crystallography Open Database and relaxing it with the learned potential PET-OMat"}, "values": {"energy_to_exchange_two_nearby_atoms_eV": -0.16}, "ground_state": {"method": "r²SCAN", "program": "dft", "energy_above_hull_meV_per_atom": 62, "magnetic_order": "none"}, "notes_on_the_results": {"notes": ["The cheapest pair is Ce–Hf3 (3.83 Å), whose exchange takes −0.16 eV. Since that is below zero, the crystal is lower with some atoms exchanged than in this order.", "The mean distance to the atoms that were nearest to each site goes from 2.27 to 2.14 Å with Hf on Ce's site (6 O, which end at 2.04 to 2.25 Å) and from 2.09 to 2.25 Å with Ce on Hf3's site (5 O, which end at 2.14 to 2.35 Å). The distances that shorten by 0.4 Å or more, to under 3.6 Å, are 1 Ce–O from 3.33 to 2.74 Å and 1 Ce–O from 3.18 to 2.78 Å.", "The crystal's gap in r²SCAN is 2.39 eV, and the swap leaves no level deep in it, and no free electrons or holes.", "A learned potential (PET-OMat) gave DFT its first guesses, and found no other low minimum by pushing the atoms around this pair, leaving aside any in which it goes back. Also relaxed: Ce–Hf2 (3.43 Å), 0.04 eV higher; Ce–Hf1 (3.98 Å), 0.10 eV higher; Ce–Hf2 (3.67 Å), 0.13 eV higher; Ce–Hf3 (3.60 Å), 0.13 eV higher; Ce–Hf2 (3.64 Å), 0.15 eV higher; Ce–Hf1 (3.55 Å), 0.17 eV higher; Ce–Hf1 (3.54 Å), 0.19 eV higher; Ce–Hf3 (3.99 Å), 0.24 eV higher; Ce–Hf3 (3.93 Å), 0.26 eV higher."]}, "run_times": {"this_property": ["The learned potential PET-OMat, relaxations of a supercell with an antisite pair (96 atoms, 10 defect positions): 96 s on 16 vCPUs (AMD EPYC).", "r²SCAN relaxation in a fixed cell, 11 runs (96 atoms, 8 k-points): from 7.0 min (4 steps) to 15 min (5 steps) on 16 vCPUs (AMD EPYC), summing to 98 min.", "r²SCAN single point, 26 runs: from 23 s (24 atoms, 108 k-points) to 8.9 min (96 atoms, 8 k-points, spin-polarised) on 16 vCPUs (AMD EPYC), summing to 2.9 h.", "r²SCAN single point, 10 runs (96 atoms, 8 k-points, spin-polarised): 9.0 to 27 min each on 32 vCPUs, summing to 2.8 h.", "r²SCAN single point (24 atoms, 32 k-points): 32 s on 4 vCPUs (AMD EPYC).", "Together these used 162 vCPU-hours.", "Its runs, timed or not, include those on the perfect crystal."]}}